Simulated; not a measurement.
{"series": "A molecule breaks one of a surface atom's bonds (the etchant: HF; the proton's relay: none; the surface: α-cristobalite SiO₂(101) with 4.9 single silanols per nm²; the site: 1; the atom's end groups at first: F; the kind of bond: one to the solid; the earlier steps' gas: HF)", "what_changes": "the number of earlier steps on that atom", "about": "These values are gathered from the members' own records, and the series may have further members that aren't given here. A pair of members is compared in the methods that have both. The methods disagree on it if two put it in opposite orders, each by more than any stated margin, and it's otherwise too close to tell if one is within that margin. Signs are counted likewise. A percentage is null where the mean size is within the margin. Agreement between methods doesn't show that they're right.", "quantities": [{"quantity": "the barrier from the lowest earlier minimum on the surface to the saddle, in eV", "methods_and_checks": ["Plane-wave PAW DFT on slabs in the DFT code, with no zero-point terms. A learned potential proposed the structures, r²SCAN+rVV10 converged them, and any other method is a single point on those. Where 17 saddles from the same search were set against experiments, mostly for small molecules on silicon and metals, r²SCAN+rVV10's energy from the gas was off by 0.38 eV on average (70% of their mean size), and too low in 16. Against seven measured activation energies of eliminations from silanes, halodisilanes and germanes in the gas, r²SCAN+rVV10 with zero-point terms was off by 0.18 eV on average (8%), and missed our mark on the changes between like reactions (0.28 eV off, or about 100% of their mean size). On those molecules ωB97M-V (7%) and CCSD(T) (5%) met our marks. The highest step of one atom's removal didn't predict the measured activation energies of eight whole etches of Si and SiO₂, and missed our mark. Three of those, all by halogens or their atoms, had a stage for which no path to a stable product was found, and the other five were off by 0.8 eV on average (about 80%). RPBE has no dispersion term, so can put a state that dispersion binds, as it does a large adsorbed molecule, far too high. The methods' agreement is therefore also counted without it. A value “on a cluster” is a hybrid's on the slab, corrected to the named method on a cluster that is cut from it, and so isn't independent of that hybrid's."], "members": [{"member": "0, (*O)₃SiF, bond to *O (a back bond)", "r²SCAN+rVV10": 1.52, "CCSD(T) on a cluster": 1.71, "HSE06-D3(BJ)": 1.61, "rev-vdW-DF2": 1.5, "RPBE": 1.59, "ωB97M-V": 1.6}, {"member": "1, (*O)₂SiF₂, bond to *O (a back bond)", "note": "Its own record lists a doubt.", "r²SCAN+rVV10": 1.37, "CCSD(T) on a cluster": 1.58, "HSE06-D3(BJ)": 1.48, "rev-vdW-DF2": 1.39, "RPBE": 1.59, "ωB97M-V": 1.43}, {"member": "2, (*O)SiF₃, bond to *O (a back bond)", "r²SCAN+rVV10": 1.3, "CCSD(T) on a cluster": 1.44, "HSE06-D3(BJ)": 1.41, "rev-vdW-DF2": 1.35, "RPBE": 1.48, "ωB97M-V": 1.33}], "agreement": {"margin": 0.03, "all methods but CCSD(T) on a cluster and RPBE": {"on_each_member's_sign": {"agree": 3, "disagree": 0}, "on_each_pair's_order": {"agree": 3, "disagree": 0}}, "all methods": {"on_each_member's_sign": {"agree": 3, "disagree": 0}, "on_each_pair's_order": {"agree": 2, "disagree": 0, "too_close_to_tell": 1}}, "HSE06-D3(BJ) against r²SCAN+rVV10": {"on_each_member's_sign": {"agree": 3, "disagree": 0}, "on_each_pair's_order": {"agree": 3, "disagree": 0}, "mean_difference": 0.103, "mean_absolute_difference_as_percent_of_the_mean_size": 7.4, "mean_absolute_difference_in_changes_between_members_as_percent_of_their_mean_size": 9.1}, "rev-vdW-DF2 against r²SCAN+rVV10": {"on_each_member's_sign": {"agree": 3, "disagree": 0}, "on_each_pair's_order": {"agree": 3, "disagree": 0}, "mean_difference": 0.0167, "mean_absolute_difference_as_percent_of_the_mean_size": 2.1, "mean_absolute_difference_in_changes_between_members_as_percent_of_their_mean_size": 31.8}, "ωB97M-V against r²SCAN+rVV10": {"on_each_member's_sign": {"agree": 3, "disagree": 0}, "on_each_pair's_order": {"agree": 3, "disagree": 0}, "mean_difference": 0.0567, "mean_absolute_difference_as_percent_of_the_mean_size": 4.1, "mean_absolute_difference_in_changes_between_members_as_percent_of_their_mean_size": 22.7}, "CCSD(T) on a cluster against r²SCAN+rVV10": {"on_each_member's_sign": {"agree": 3, "disagree": 0}, "on_each_pair's_order": {"agree": 3, "disagree": 0}, "mean_difference": 0.18, "mean_absolute_difference_as_percent_of_the_mean_size": 12.9, "mean_absolute_difference_in_changes_between_members_as_percent_of_their_mean_size": 31.8}, "RPBE against r²SCAN+rVV10": {"on_each_member's_sign": {"agree": 3, "disagree": 0}, "on_each_pair's_order": {"agree": 2, "disagree": 0, "too_close_to_tell": 1}, "mean_difference": 0.157, "mean_absolute_difference_as_percent_of_the_mean_size": 11.2, "mean_absolute_difference_in_changes_between_members_as_percent_of_their_mean_size": 68.2}}}, {"quantity": "the largest rise on the whole way from the reactants to the products, any desorption included, in eV", "methods_and_checks": ["Plane-wave PAW DFT on slabs in the DFT code, with no zero-point terms. A learned potential proposed the structures, r²SCAN+rVV10 converged them, and any other method is a single point on those. Where 17 saddles from the same search were set against experiments, mostly for small molecules on silicon and metals, r²SCAN+rVV10's energy from the gas was off by 0.38 eV on average (70% of their mean size), and too low in 16. Against seven measured activation energies of eliminations from silanes, halodisilanes and germanes in the gas, r²SCAN+rVV10 with zero-point terms was off by 0.18 eV on average (8%), and missed our mark on the changes between like reactions (0.28 eV off, or about 100% of their mean size). On those molecules ωB97M-V (7%) and CCSD(T) (5%) met our marks. The highest step of one atom's removal didn't predict the measured activation energies of eight whole etches of Si and SiO₂, and missed our mark. Three of those, all by halogens or their atoms, had a stage for which no path to a stable product was found, and the other five were off by 0.8 eV on average (about 80%). RPBE has no dispersion term, so can put a state that dispersion binds, as it does a large adsorbed molecule, far too high. The methods' agreement is therefore also counted without it. A value “on a cluster” is a hybrid's on the slab, corrected to the named method on a cluster that is cut from it, and so isn't independent of that hybrid's."], "members": [{"member": "0, (*O)₃SiF, bond to *O (a back bond)", "r²SCAN+rVV10": 1.52, "CCSD(T) on a cluster": 1.71, "HSE06-D3(BJ)": 1.61, "rev-vdW-DF2": 1.5, "RPBE": 1.59, "ωB97M-V": 1.6}, {"member": "1, (*O)₂SiF₂, bond to *O (a back bond)", "note": "Its own record lists a doubt.", "r²SCAN+rVV10": 1.37, "CCSD(T) on a cluster": 1.58, "HSE06-D3(BJ)": 1.48, "rev-vdW-DF2": 1.39, "RPBE": 1.59, "ωB97M-V": 1.43}, {"member": "2, (*O)SiF₃, bond to *O (a back bond)", "r²SCAN+rVV10": 1.3, "CCSD(T) on a cluster": 1.44, "HSE06-D3(BJ)": 1.41, "rev-vdW-DF2": 1.35, "RPBE": 1.48, "ωB97M-V": 1.33}], "agreement": {"margin": 0.03, "all methods but CCSD(T) on a cluster and RPBE": {"on_each_member's_sign": {"agree": 3, "disagree": 0}, "on_each_pair's_order": {"agree": 3, "disagree": 0}}, "all methods": {"on_each_member's_sign": {"agree": 3, "disagree": 0}, "on_each_pair's_order": {"agree": 2, "disagree": 0, "too_close_to_tell": 1}}, "HSE06-D3(BJ) against r²SCAN+rVV10": {"on_each_member's_sign": {"agree": 3, "disagree": 0}, "on_each_pair's_order": {"agree": 3, "disagree": 0}, "mean_difference": 0.103, "mean_absolute_difference_as_percent_of_the_mean_size": 7.4, "mean_absolute_difference_in_changes_between_members_as_percent_of_their_mean_size": 9.1}, "rev-vdW-DF2 against r²SCAN+rVV10": {"on_each_member's_sign": {"agree": 3, "disagree": 0}, "on_each_pair's_order": {"agree": 3, "disagree": 0}, "mean_difference": 0.0167, "mean_absolute_difference_as_percent_of_the_mean_size": 2.1, "mean_absolute_difference_in_changes_between_members_as_percent_of_their_mean_size": 31.8}, "ωB97M-V against r²SCAN+rVV10": {"on_each_member's_sign": {"agree": 3, "disagree": 0}, "on_each_pair's_order": {"agree": 3, "disagree": 0}, "mean_difference": 0.0567, "mean_absolute_difference_as_percent_of_the_mean_size": 4.1, "mean_absolute_difference_in_changes_between_members_as_percent_of_their_mean_size": 22.7}, "CCSD(T) on a cluster against r²SCAN+rVV10": {"on_each_member's_sign": {"agree": 3, "disagree": 0}, "on_each_pair's_order": {"agree": 3, "disagree": 0}, "mean_difference": 0.18, "mean_absolute_difference_as_percent_of_the_mean_size": 12.9, "mean_absolute_difference_in_changes_between_members_as_percent_of_their_mean_size": 31.8}, "RPBE against r²SCAN+rVV10": {"on_each_member's_sign": {"agree": 3, "disagree": 0}, "on_each_pair's_order": {"agree": 2, "disagree": 0, "too_close_to_tell": 1}, "mean_difference": 0.157, "mean_absolute_difference_as_percent_of_the_mean_size": 11.2, "mean_absolute_difference_in_changes_between_members_as_percent_of_their_mean_size": 68.2}}}, {"quantity": "the saddle's energy from the gas, in eV", "methods_and_checks": ["Plane-wave PAW DFT on slabs in the DFT code, with no zero-point terms. A learned potential proposed the structures, r²SCAN+rVV10 converged them, and any other method is a single point on those. Where 17 saddles from the same search were set against experiments, mostly for small molecules on silicon and metals, r²SCAN+rVV10's energy from the gas was off by 0.38 eV on average (70% of their mean size), and too low in 16. Against seven measured activation energies of eliminations from silanes, halodisilanes and germanes in the gas, r²SCAN+rVV10 with zero-point terms was off by 0.18 eV on average (8%), and missed our mark on the changes between like reactions (0.28 eV off, or about 100% of their mean size). On those molecules ωB97M-V (7%) and CCSD(T) (5%) met our marks. The highest step of one atom's removal didn't predict the measured activation energies of eight whole etches of Si and SiO₂, and missed our mark. Three of those, all by halogens or their atoms, had a stage for which no path to a stable product was found, and the other five were off by 0.8 eV on average (about 80%). RPBE has no dispersion term, so can put a state that dispersion binds, as it does a large adsorbed molecule, far too high. The methods' agreement is therefore also counted without it. A value “on a cluster” is a hybrid's on the slab, corrected to the named method on a cluster that is cut from it, and so isn't independent of that hybrid's."], "members": [{"member": "0, (*O)₃SiF, bond to *O (a back bond)", "r²SCAN+rVV10": 0.85, "CCSD(T) on a cluster": 1.11, "HSE06-D3(BJ)": 0.99, "rev-vdW-DF2": 0.88, "RPBE": 1.23, "ωB97M-V": 0.99}, {"member": "1, (*O)₂SiF₂, bond to *O (a back bond)", "note": "Its own record lists a doubt.", "r²SCAN+rVV10": 0.7, "CCSD(T) on a cluster": 1.01, "HSE06-D3(BJ)": 0.86, "rev-vdW-DF2": 0.79, "RPBE": 1.24, "ωB97M-V": 0.85}, {"member": "2, (*O)SiF₃, bond to *O (a back bond)", "r²SCAN+rVV10": 0.56, "CCSD(T) on a cluster": 0.84, "HSE06-D3(BJ)": 0.76, "rev-vdW-DF2": 0.66, "RPBE": 1.11, "ωB97M-V": 0.71}], "agreement": {"margin": 0.03, "all methods but CCSD(T) on a cluster and RPBE": {"on_each_member's_sign": {"agree": 3, "disagree": 0}, "on_each_pair's_order": {"agree": 3, "disagree": 0}}, "all methods": {"on_each_member's_sign": {"agree": 3, "disagree": 0}, "on_each_pair's_order": {"agree": 2, "disagree": 0, "too_close_to_tell": 1}}, "HSE06-D3(BJ) against r²SCAN+rVV10": {"on_each_member's_sign": {"agree": 3, "disagree": 0}, "on_each_pair's_order": {"agree": 3, "disagree": 0}, "mean_difference": 0.167, "mean_absolute_difference_as_percent_of_the_mean_size": 23.7, "mean_absolute_difference_in_changes_between_members_as_percent_of_their_mean_size": 20.7}, "rev-vdW-DF2 against r²SCAN+rVV10": {"on_each_member's_sign": {"agree": 3, "disagree": 0}, "on_each_pair's_order": {"agree": 3, "disagree": 0}, "mean_difference": 0.0733, "mean_absolute_difference_as_percent_of_the_mean_size": 10.4, "mean_absolute_difference_in_changes_between_members_as_percent_of_their_mean_size": 24.1}, "ωB97M-V against r²SCAN+rVV10": {"on_each_member's_sign": {"agree": 3, "disagree": 0}, "on_each_pair's_order": {"agree": 3, "disagree": 0}, "mean_difference": 0.147, "mean_absolute_difference_as_percent_of_the_mean_size": 20.9, "mean_absolute_difference_in_changes_between_members_as_percent_of_their_mean_size": 3.4}, "CCSD(T) on a cluster against r²SCAN+rVV10": {"on_each_member's_sign": {"agree": 3, "disagree": 0}, "on_each_pair's_order": {"agree": 3, "disagree": 0}, "mean_difference": 0.283, "mean_absolute_difference_as_percent_of_the_mean_size": 40.3, "mean_absolute_difference_in_changes_between_members_as_percent_of_their_mean_size": 17.2}, "RPBE against r²SCAN+rVV10": {"on_each_member's_sign": {"agree": 3, "disagree": 0}, "on_each_pair's_order": {"agree": 2, "disagree": 0, "too_close_to_tell": 1}, "mean_difference": 0.49, "mean_absolute_difference_as_percent_of_the_mean_size": 69.7, "mean_absolute_difference_in_changes_between_members_as_percent_of_their_mean_size": 58.6}}}, {"quantity": "the adsorption energy, in eV", "methods_and_checks": ["Plane-wave PAW DFT on slabs in the DFT code, with no zero-point terms. A learned potential proposed the structures, r²SCAN+rVV10 converged them, and any other method is a single point on those. Where 17 saddles from the same search were set against experiments, mostly for small molecules on silicon and metals, r²SCAN+rVV10's energy from the gas was off by 0.38 eV on average (70% of their mean size), and too low in 16. Against seven measured activation energies of eliminations from silanes, halodisilanes and germanes in the gas, r²SCAN+rVV10 with zero-point terms was off by 0.18 eV on average (8%), and missed our mark on the changes between like reactions (0.28 eV off, or about 100% of their mean size). On those molecules ωB97M-V (7%) and CCSD(T) (5%) met our marks. The highest step of one atom's removal didn't predict the measured activation energies of eight whole etches of Si and SiO₂, and missed our mark. Three of those, all by halogens or their atoms, had a stage for which no path to a stable product was found, and the other five were off by 0.8 eV on average (about 80%). RPBE has no dispersion term, so can put a state that dispersion binds, as it does a large adsorbed molecule, far too high. The methods' agreement is therefore also counted without it. A value “on a cluster” is a hybrid's on the slab, corrected to the named method on a cluster that is cut from it, and so isn't independent of that hybrid's."], "members": [{"member": "0, (*O)₃SiF, bond to *O (a back bond)", "r²SCAN+rVV10": -0.67, "CCSD(T) on a cluster": -0.6, "HSE06-D3(BJ)": -0.62, "rev-vdW-DF2": -0.62, "RPBE": -0.36, "ωB97M-V": -0.61}, {"member": "1, (*O)₂SiF₂, bond to *O (a back bond)", "note": "Its own record lists a doubt.", "r²SCAN+rVV10": -0.67, "CCSD(T) on a cluster": -0.57, "HSE06-D3(BJ)": -0.62, "rev-vdW-DF2": -0.6, "RPBE": -0.35, "ωB97M-V": -0.58}, {"member": "2, (*O)SiF₃, bond to *O (a back bond)", "r²SCAN+rVV10": -0.74, "CCSD(T) on a cluster": -0.6, "HSE06-D3(BJ)": -0.64, "rev-vdW-DF2": -0.69, "RPBE": -0.38, "ωB97M-V": -0.62}], "agreement": {"margin": 0.03, "all methods but CCSD(T) on a cluster and RPBE": {"on_each_member's_sign": {"agree": 3, "disagree": 0}, "on_each_pair's_order": {"agree": 0, "disagree": 0, "too_close_to_tell": 3}}, "all methods": {"on_each_member's_sign": {"agree": 3, "disagree": 0}, "on_each_pair's_order": {"agree": 0, "disagree": 0, "too_close_to_tell": 3}}, "HSE06-D3(BJ) against r²SCAN+rVV10": {"on_each_member's_sign": {"agree": 3, "disagree": 0}, "on_each_pair's_order": {"agree": 0, "disagree": 0, "too_close_to_tell": 3}, "mean_difference": 0.0667, "mean_absolute_difference_as_percent_of_the_mean_size": 9.6, "mean_absolute_difference_in_changes_between_members_as_percent_of_their_mean_size": 71.4}, "rev-vdW-DF2 against r²SCAN+rVV10": {"on_each_member's_sign": {"agree": 3, "disagree": 0}, "on_each_pair's_order": {"agree": 2, "disagree": 0, "too_close_to_tell": 1}, "mean_difference": 0.0567, "mean_absolute_difference_as_percent_of_the_mean_size": 8.2, "mean_absolute_difference_in_changes_between_members_as_percent_of_their_mean_size": 28.6}, "ωB97M-V against r²SCAN+rVV10": {"on_each_member's_sign": {"agree": 3, "disagree": 0}, "on_each_pair's_order": {"agree": 1, "disagree": 0, "too_close_to_tell": 2}, "mean_difference": 0.09, "mean_absolute_difference_as_percent_of_the_mean_size": 13.0, "mean_absolute_difference_in_changes_between_members_as_percent_of_their_mean_size": 85.7}, "CCSD(T) on a cluster against r²SCAN+rVV10": {"on_each_member's_sign": {"agree": 3, "disagree": 0}, "on_each_pair's_order": {"agree": 0, "disagree": 0, "too_close_to_tell": 3}, "mean_difference": 0.103, "mean_absolute_difference_as_percent_of_the_mean_size": 14.9, "mean_absolute_difference_in_changes_between_members_as_percent_of_their_mean_size": 100.0}, "RPBE against r²SCAN+rVV10": {"on_each_member's_sign": {"agree": 3, "disagree": 0}, "on_each_pair's_order": {"agree": 0, "disagree": 0, "too_close_to_tell": 3}, "mean_difference": 0.33, "mean_absolute_difference_as_percent_of_the_mean_size": 47.6, "mean_absolute_difference_in_changes_between_members_as_percent_of_their_mean_size": 71.4}}}, {"quantity": "the reaction energy, in eV", "methods_and_checks": ["Plane-wave PAW DFT on slabs in the DFT code, with no zero-point terms. A learned potential proposed the structures, r²SCAN+rVV10 converged them, and any other method is a single point on those. Where 17 saddles from the same search were set against experiments, mostly for small molecules on silicon and metals, r²SCAN+rVV10's energy from the gas was off by 0.38 eV on average (70% of their mean size), and too low in 16. Against seven measured activation energies of eliminations from silanes, halodisilanes and germanes in the gas, r²SCAN+rVV10 with zero-point terms was off by 0.18 eV on average (8%), and missed our mark on the changes between like reactions (0.28 eV off, or about 100% of their mean size). On those molecules ωB97M-V (7%) and CCSD(T) (5%) met our marks. The highest step of one atom's removal didn't predict the measured activation energies of eight whole etches of Si and SiO₂, and missed our mark. Three of those, all by halogens or their atoms, had a stage for which no path to a stable product was found, and the other five were off by 0.8 eV on average (about 80%). RPBE has no dispersion term, so can put a state that dispersion binds, as it does a large adsorbed molecule, far too high. The methods' agreement is therefore also counted without it. A value “on a cluster” is a hybrid's on the slab, corrected to the named method on a cluster that is cut from it, and so isn't independent of that hybrid's."], "members": [{"member": "0, (*O)₃SiF, bond to *O (a back bond)", "note": "It's to the lowest product found, which is at another bond or site than the path. The path's own is +0.05 eV in r²SCAN+rVV10.", "r²SCAN+rVV10": -0.47, "CCSD(T) on a cluster": -0.36, "HSE06-D3(BJ)": -0.32, "rev-vdW-DF2": -0.35, "RPBE": -0.06, "ωB97M-V": -0.41}, {"member": "1, (*O)₂SiF₂, bond to *O (a back bond)", "note": "Its own record lists a doubt. It's to the lowest product found, which is at another bond or site than the path. The path's own is -0.33 eV in r²SCAN+rVV10.", "r²SCAN+rVV10": -0.5, "CCSD(T) on a cluster": -0.43, "HSE06-D3(BJ)": -0.39, "rev-vdW-DF2": -0.44, "RPBE": -0.29, "ωB97M-V": -0.43}, {"member": "2, (*O)SiF₃, bond to *O (a back bond)", "note": "It's to the lowest product found. The path's own is -0.12 eV in r²SCAN+rVV10.", "r²SCAN+rVV10": -0.2, "CCSD(T) on a cluster": -0.12, "HSE06-D3(BJ)": -0.11, "rev-vdW-DF2": -0.22, "RPBE": -0.52, "ωB97M-V": -0.13}], "agreement": {"margin": 0.03, "all methods but CCSD(T) on a cluster and RPBE": {"on_each_member's_sign": {"agree": 3, "disagree": 0}, "on_each_pair's_order": {"agree": 2, "disagree": 0, "too_close_to_tell": 1}}, "all methods": {"on_each_member's_sign": {"agree": 3, "disagree": 0}, "on_each_pair's_order": {"agree": 0, "disagree": 2, "too_close_to_tell": 1}}, "HSE06-D3(BJ) against r²SCAN+rVV10": {"on_each_member's_sign": {"agree": 3, "disagree": 0}, "on_each_pair's_order": {"agree": 2, "disagree": 0, "too_close_to_tell": 1}, "mean_difference": 0.117, "mean_absolute_difference_as_percent_of_the_mean_size": 29.9, "mean_absolute_difference_in_changes_between_members_as_percent_of_their_mean_size": 20.0}, "rev-vdW-DF2 against r²SCAN+rVV10": {"on_each_member's_sign": {"agree": 3, "disagree": 0}, "on_each_pair's_order": {"agree": 2, "disagree": 0, "too_close_to_tell": 1}, "mean_difference": 0.0533, "mean_absolute_difference_as_percent_of_the_mean_size": 17.1, "mean_absolute_difference_in_changes_between_members_as_percent_of_their_mean_size": 46.7}, "ωB97M-V against r²SCAN+rVV10": {"on_each_member's_sign": {"agree": 3, "disagree": 0}, "on_each_pair's_order": {"agree": 2, "disagree": 0, "too_close_to_tell": 1}, "mean_difference": 0.0667, "mean_absolute_difference_as_percent_of_the_mean_size": 17.1, "mean_absolute_difference_in_changes_between_members_as_percent_of_their_mean_size": 3.3}, "CCSD(T) on a cluster against r²SCAN+rVV10": {"on_each_member's_sign": {"agree": 3, "disagree": 0}, "on_each_pair's_order": {"agree": 2, "disagree": 0, "too_close_to_tell": 1}, "mean_difference": 0.0867, "mean_absolute_difference_as_percent_of_the_mean_size": 22.2, "mean_absolute_difference_in_changes_between_members_as_percent_of_their_mean_size": 13.3}, "RPBE against r²SCAN+rVV10": {"on_each_member's_sign": {"agree": 3, "disagree": 0}, "on_each_pair's_order": {"agree": 0, "disagree": 2, "too_close_to_tell": 1}, "mean_difference": 0.1, "mean_absolute_difference_as_percent_of_the_mean_size": 80.3, "mean_absolute_difference_in_changes_between_members_as_percent_of_their_mean_size": 243.3}}}]}